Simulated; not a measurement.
{"formula": "Pb2WO5", "space_group": "C2/m", "property": "orbital make-up of the electronic states", "method": {"name": "r²SCAN, with Löwdin's projections of the states", "program": "our DFT code", "known_error": "In our tests on 61 crystals, our DFT code and VASP agreed within 0.05 eV on a centre and 1 point on a share nine times in ten, but another choice of orbitals often changes a share by 10 to 60% of itself, and typically moves a centre by 0.1 eV, or by 0.3 for an early metal's d and 0.7 for a metal's p."}, "notes": ["Our DFT code projects the states on free atoms' orbitals, made orthogonal by Löwdin's method, and our own script averages over energy, so counts and shares are approximate.", "A shell's centre is the mean energy of the middle 80% of its filled states, over all its element's atoms, and its marks are the means around their 10% and 90% points. Its count includes its share of the bonds, so a formally empty shell has one too.", "What a shell has below the lowest energy that is counted, as in the 2s bands of N, O and F, is left out, so its count can be short.", "Energies are from the valence-band top, and states are counted down to −12 eV, or −17 for Pb 6s. A shell may have gaps between its marks, so its centre is a mean and needn't be a level. Weight in a distant band can pull a mark far out, and the centre too.", "The shares of the highest filled and the lowest empty state are means over any states that are degenerate with them. Those within 0.3 eV can differ, since a flatter band nearby can outweigh that state.", "The rest of the states lies in shells that aren't named, such as most elements' outer s, or in no orbital, as between the atoms. Most metals' empty p shells aren't projected on, so their neighbours' counts and shares take in part of that weight.", "These states are calculated without spin–orbit coupling, which would split Pb 6p and W 5d.", "The remaining notes are on the crystal's structure and ground state.", "In a wide-gap oxide of Ti, V, Nb, Ta, Mo or W, the gap in r²SCAN is typically 0 to 15% below the measured edge of absorption, by our tests.", "With spin–orbit coupling a gap in r²SCAN is usually too narrow, so it needn't be nearer the real one than the gap without."], "values": {"filled_shells": {"Pb 6s": {"electrons_per_atom": 1.8, "centre_eV": -5.34, "lower_mark_eV": -7.2, "upper_mark_eV": -0.5}, "Pb 6p": {"electrons_per_atom": 0.9, "centre_eV": -2.76, "lower_mark_eV": -5.0, "upper_mark_eV": -0.5}, "W 5d": {"electrons_per_atom": 3.2, "centre_eV": -4.33, "lower_mark_eV": -5.3, "upper_mark_eV": -3.3}, "O 2p": {"electrons_per_atom": 4.8, "centre_eV": -2.69, "lower_mark_eV": -5.0, "upper_mark_eV": -1.0}}, "shares_within_0.3_eV_of_the_valence_band_top_percent": {"O 2p": 62, "Pb 6s": 25, "Pb 6p": 10, "W 5d": 1, "the rest": 2}, "shares_within_0.3_eV_of_the_conduction_band_bottom_percent": {"Pb 6p": 60, "W 5d": 15, "O 2p": 6, "Pb 6s": 1, "the rest": 18}, "shares_of_the_highest_filled_state_percent": {"O 2p": 60, "Pb 6s": 28, "Pb 6p": 9, "W 5d": 1, "the rest": 2}, "shares_of_the_lowest_empty_state_percent": {"Pb 6p": 61, "W 5d": 15, "O 2p": 5, "the rest": 19}}, "structure": {"cell": {"a": 14.28, "b": 5.835, "c": 7.381, "beta": 113.32}, "sites": [["Pb", "4i", 0.0111, 0, 0.253], ["Pb", "4i", 0.3649, 0, 0.8864], ["W", "4i", 0.3315, 0, 0.3396], ["O", "4g", 0, 0.2471, 0], ["O", "4i", 0.2008, 0, 0.304], ["O", "4i", 0.411, 0, 0.599], ["O", "8j", 0.1446, 0.2568, 0.7801]], "relaxed_in": "r²SCAN", "starting_structure": "a calculated one from the Materials Project"}, "ground_state": {"method": "r²SCAN", "program": "our DFT code", "energy_above_hull_meV_per_atom": 5, "magnetic_order": "none"}, "run_times": {"this_property": ["Our DFT code, r²SCAN single point with density of states (16 atoms, 100 k-points, 968-point k-mesh for the density of states): 40 s on 16 vCPUs (AMD EPYC)."]}}